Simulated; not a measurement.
{"formula": "Cd2OSe", "space_group": "I-42d", "property": "point defect", "of": {"defect": "Cd on Se's site"}, "method": {"name": "DD-RSH-CAM supercell at one k-point, with the atoms held where r²SCAN left them after a search in PBEsol, and corrected for its size", "program": "VASP 6.6.1, with our DFT code for the band gap and the permittivities, and pydefect 0.10.1 for the correction"}, "notes": ["Charges from +2 to −4 were calculated, in a supercell of 48 atoms whose images lie 10.4 Å apart. There, at one mean-value k-point, away from Γ, VASP relaxed 23 defect structures with PBEsol, and then, with r²SCAN, the best at each charge that the defect held. A relaxation stops, often at its first step in the second functional, once it is predicted to gain under 4 meV more in the first or 8 meV in the second, and that gain is counted. One that runs out of steps may have up to 50 meV left. The size correction (after Kumagai and Oba) uses a static permittivity of 12.2 to 12.7 by axis, from our DFT code's perturbation theory with r²SCAN. That functional gives this crystal a direct gap of only 0.29 eV, so the permittivity is a rough one, from a coarse k-mesh that avoids the points of high symmetry.", "Only the nearest neighbours are listed, so longer bonds may be left out.", "The remaining notes are on the crystal's structure and ground state.", "The gap of an oxide of Zn, Cd, In or tetravalent Sn in r²SCAN is often half the real one."], "caution": "Some of these results are doubtful; see the notes after them.", "structure": {"cell": {"a": 5.609, "c": 10.962}, "sites": [["Cd", "8d", 0.1815, 0.25, 0.125], ["O", "4a", 0, 0, 0], ["Se", "4b", 0, 0, 0.5]], "relaxed_in": "r²SCAN", "starting_structure": "a calculated one from the Alexandria database"}, "values": {"host_band_gap_eV": 1.14, "stable_charges": null, "transition_levels": [{"charges": "+2/+1", "above_valence_band_eV": 1.1, "below_conduction_band_eV": 0.03, "kind": "shallow donor"}, {"charges": "+1/0", "above_valence_band_eV": 1.14, "below_conduction_band_eV": 0.0, "kind": "shallow donor"}]}, "ground_state": {"method": "r²SCAN", "program": "our DFT code", "energy_above_hull_meV_per_atom": 84, "magnetic_order": "none"}, "notes_on_the_results": {"notes": ["Those differ slightly, which adds to the error of any difference between the runs, and can by itself fail a check.", "VASP then ran DD-RSH-CAM on two of the defect's structures and on the perfect cell, with the atoms held. Those are the states that were stable in r²SCAN or might become so, and the hybrid hasn't tested any other charge. The valence-band top is the perfect cell's highest level, moved by r²SCAN's step from its k-point to the true top, and the gap of 1.1 eV is DD-RSH-CAM's by our DFT code. DD-RSH-CAM's share of exact exchange falls from 100% at short range to 13% at long range, which is the inverse of the crystal's electronic permittivity, and is half way between at 0.4 Å.", "The study in r²SCAN has these doubts. A separate search, for the crystal's doping limits, found this defect lower, with a formation energy at the valence-band top of −1.97 eV at a charge of +4. So which charges are stable isn't settled, nor is any level or energy that this undercuts. The hybrid ran only on its structures, so a level beside a charge of +4 isn't settled here either.", "As the Fermi level rises through the gap, the defect's charge seems to go from +2 to +1, then 0. (+2/+1) is shallow: no deeper state of its electron was found, and a hydrogen-like model with a calculated band mass of 0.092 free-electron masses binds it by roughly 0.033 eV. (+1/0) is shallow: no deeper state of its electron was found, and a hydrogen-like model with a calculated band mass of 0.092 free-electron masses binds it by under 0.01 eV. No negative state was found to be stable in the gap.", "Counting from the valence-band top, the study from r²SCAN's energies, in HSE06's gap of 0.8 eV, has (+2/+1) shallow, about 0.033 eV from the conduction-band bottom by a hydrogen-like model; (+1/0) shallow, under 0.01 eV from the conduction-band bottom by a hydrogen-like model.", "At a charge of +2, it has 4 Cd at 3.00 to 3.03 Å and 1 Se at 3.64 Å, where Se had 4 Cd at 2.65 Å.", "At a charge of +2, 0 and −2 at least one starting structure didn't settle, or rearranged the whole cell, and is left out.", "A shallow level's depth isn't the hybrid's own, since the model takes its mass and permittivity from the study in r²SCAN. In our tests on nine oxides of Zn, Cd or main-group metals, DD-RSH-CAM's gap was always wider than the measured one, by 0.7 eV on average. So this gap may be too wide, and levels may lie nearer one edge or both than is given."], "on_the_method": {"known_error": "This sort of defect wasn't checked systematically, but donors' levels deeper than 0.1 eV were 0.4 eV from measured ones on average, and anion vacancies' 0.2 eV."}}, "run_times": {"this_property": ["Our DFT code, r²SCAN DFPT permittivity and Born charges with their ground state (8 atoms, 245 k-points, further k-points of its own for the field's response): 34 s on 16 vCPUs (AMD EPYC).", "Our DFT code, RPA@r²SCAN dielectric matrix at one q-point with its ground state (8 atoms, 4 k-points, 719 empty bands, 150 eV screening cutoff): 11 s on 16 vCPUs (AMD EPYC).", "Our DFT code, DD-RSH-CAM single point (8 atoms, 5×5×5 k-mesh): 74 s on 16 vCPUs (AMD EPYC).", "Our DFT code, r²SCAN single point (8 atoms, 75 k-points): 8 s on 4 vCPUs (Intel Xeon Platinum 8375C).", "Our DFT code, HSE06 single point (8 atoms, 5×5×5 k-mesh): 34 s on 16 vCPUs (AMD EPYC).", "Our DFT code, HSE06 single point with band energies (8 atoms, 5×5×5 k-mesh, bands at 3 k-points): 47 s on 16 vCPUs (AMD EPYC).", "Our DFT code, r²SCAN single point with band energies (8 atoms, 5×5×5 k-mesh, bands at 4 k-points): 7 s on 4 vCPUs (AMD EPYC).", "Our DFT code, r²SCAN DFPT permittivity and Born charges with their ground state (8 atoms, 75 k-points): 7.1 min on 4 vCPUs (Intel Xeon 6975P-C).", "Our DFT code, r²SCAN DFPT Γ-point phonons with their ground state (8 atoms, 75 k-points): 57 min on 4 vCPUs (Intel Xeon Platinum 8375C).", "pydefect, finite-size charge corrections, 27 runs: 2 to 4 s each on 4 vCPUs, summing to 66 s.", "Its runs, timed or not, include those on the perfect crystal, and the semilocal search for the defect's structures."]}}